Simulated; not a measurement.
{"formula": "YNiSn2", "space_group": "Cmcm", "property": "electric field gradients and quadrupole couplings", "method": {"name": "r²SCAN", "program": "our DFT code", "known_error": "In our tests on 74 crystals, 83 quadrupole couplings of various elements lay typically 10% from the measured ones, and within 25% four times in five, though small ones can be far off."}, "notes": ["The gradients are for atoms at rest. Vzz is the tensor's principal value of largest size. A coupling is the size of eQVzz/h, for the isotope's tabulated quadrupole moment Q (Stone, IAEA, INDC(NDS)-0833, 2021). A site's number counts its element's sites in the structure's order.", "Spin–orbit coupling is left out, which can move the gradients at and beside Sn. In our tests it moved some heavy elements' by next to nothing, and Bi's in Bi₂Se₃ by over half.", "The gradient at Ni is less sure than the known error says. In our repeats of gradients over 0.3 × 10²¹ V/m² that passed our other checks, our DFT code's and VASP's sizes differed by over a quarter at 17 of 48 sites of Ni and 12 of 44 of Ir, against 4% of all others."], "caution": "Some of these results are doubtful; see the notes after them.", "values": {"sites": {"Y": {"Vzz_1e21_V_per_m2": 4.26, "asymmetry": 0.33}, "Ni": {"Vzz_1e21_V_per_m2": 1.29, "asymmetry": 0.86, "Vzz_axis": "along c", "isotope": "61Ni", "quadrupole_coupling_size_MHz": 5.06, "highest_NQR_line_MHz": 2.83}, "Sn1": {"Vzz_1e21_V_per_m2": 7.91, "asymmetry": 0.06}, "Sn2": {"Vzz_1e21_V_per_m2": -13.4, "asymmetry": 0.15}}}, "structure": {"cell": {"a": 4.276, "b": 18.65, "c": 4.387}, "sites": [["Y", "4c", 0, 0.1101, 0.25], ["Ni", "4c", 0, 0.3234, 0.25], ["Sn", "4c", 0, 0.4537, 0.25], ["Sn", "4c", 0, 0.7483, 0.25]], "relaxed_in": "r²SCAN", "starting_structure": "a guess, made by putting other elements into a known structure and scaling its cell"}, "ground_state": {"method": "r²SCAN", "program": "our DFT code", "energy_above_hull_meV_per_atom": 60, "magnetic_order": "none"}, "notes_on_the_results": {"notes": ["By Löwdin's projections, Ni's d orbitals hold 8.98 electrons, and dxy + dx²−y² − (dxz + dyz)/2 − dz² is +0.04, with z along the axis of Vzz. These counts move charge from anions to cations, so they compare only between sites with like neighbours, and to about 0.03 electron. A positive imbalance makes Vzz more positive, but uneven p orbitals, which aren't counted, often outweigh it.", "At Y, Sn1 and Sn2, a coarser mesh of k-points may change the gradient by up to a quarter, or by 0.04 × 10²¹ V/m² where it is small.", "Where the asymmetry is near 1, Vzz's sign and axis say little.", "The remaining notes are on the crystal's structure and ground state.", "The crystal lies 60 meV per atom above another structure of this formula, one from the Materials Project in space group Pnma."]}, "run_times": {"this_property": ["Our DFT code, r²SCAN single point with electric field gradients, 2 runs (8 atoms): 22 s (1,200 k-points) and 39 s (2,560 k-points) on 16 vCPUs (Intel Xeon).", "Our DFT code, r²SCAN single point (8 atoms, 560 k-points): 50 s on 4 vCPUs (Intel Xeon).", "Together these used 20 vCPU-minutes."]}}